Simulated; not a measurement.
{"formula": "MgZn3O4", "space_group": "Pmn2_1", "property": "a calculation that gave no result", "of": {"calculation": "a search for hops corrected by DFT", "settings": {"ion": "Mg", "by": "interstitial", "directions": 1}}, "method": {"name": "a search for hops corrected by DFT, for the crystal as relaxed in r²SCAN", "program": "UPET 0.3.1, and the DFT code"}, "notes": ["The remaining notes are on the crystal's structure and ground state.", "The gap of an oxide of Zn, Cd, In or tetravalent Sn in r²SCAN is often half the real one."], "structure": {"cell": {"a": 6.486, "b": 5.617, "c": 5.187}, "sites": [["Mg", "2a", 0, 0.1659, 0], ["Zn", "2a", 0, 0.8307, 0.4997], ["Zn", "4b", 0.2499, 0.3342, 0.5], ["O", "2a", 0, 0.1657, 0.6195], ["O", "2a", 0, 0.8339, 0.1175], ["O", "4b", 0.2487, 0.3326, 0.1178]], "relaxed_in": "r²SCAN", "starting_structure": "a calculated one from the Alexandria database"}, "ground_state": {"method": "r²SCAN", "program": "dft", "energy_above_hull_meV_per_atom": 24, "magnetic_order": "none"}, "notes_on_the_results": {"notes": ["No barrier is given for interstitial Mg, since one candidate hop's saddle wasn't reached or wasn't sought, and the learned potential's rough energy halfway along it, 0.71 eV in this supercell, leaves open that this hop gives a lower path, once 0.05 eV is allowed for that energy's error. The search ran in the learned potential PET-MAD, in a supercell of 64 atoms that repeats every 10.0 Å, with the crystal's lattice held. The interstitial is made by adding Mg²⁺, against a uniform background charge. As the potential relaxes it, without DFT, the interstitial can rest in several forms. Form A is at (0.00, 0.51, 0.34), with 6 O at 2.02 to 2.22 Å and 5 Zn at 2.42 to 2.70 Å. Form B, which is 0.03 eV higher, is at (0.50, 0.49, 0.32), with 6 O at 2.01 to 2.27 Å, 5 Zn at 2.43 to 2.69 Å and 1 Mg at 2.48 Å. Form C, which is 0.29 eV higher, is at (0.27, 0.68, 0.16), with 4 O at 1.88 to 2.11 Å, 3 Zn at 2.55 to 2.75 Å and 1 Mg at 2.69 Å (1 atom of Zn has moved 1.9 Å). Form D, which is 0.22 eV higher, is at (0.25, 0.00, 0.33), with 6 O at 2.02 to 2.22 Å, 4 Zn at 2.42 to 2.71 Å and 2 Mg at 2.44 to 2.70 Å. In r²SCAN, with the potential's correction for the cell's size, form A is the lowest, and form B is 0.01 eV higher. Energies are counted from the interstitial's lowest form, and the potential's values, with the same correction for the cell's size, are in brackets. Those values, all of the potential's other figures below and the lengths of the hops come from structures that the potential relaxed and DFT didn't. The interstitial's hops calculated in r²SCAN are one from form D to form D, in which 2 atoms move together, by 2.08 and 2.08 Å, with its saddle at 0.76 eV (0.76); one from form A to form C, of 2.46 Å, at 0.99 eV (0.89); one from form A to form C, of 2.21 Å, at 1.05 eV (0.99). For the lowest interstitial and the form that is 0.01 eV higher, DFT's energy is that of a structure which the potential relaxed and DFT didn't. The potential's own energies, on structures that it relaxed and DFT didn't, give 0.99 eV. Taken as they stand, DFT's give a path in the ac plane at 1.05 eV, which includes +0.05 eV for the cell's size, from structures that the potential relaxed and DFT didn't. That figure is at best an upper limit, and doesn't count as a value. In the supercell the potential has 0.94 eV for the saddle that limits its own easiest path, and on the same structures, with no atom moved, a second potential, PET-OMat, has 1.10 eV."]}, "run_times": {"this_calculation": ["The learned potential PET-MAD, relaxations and nudged elastic bands for an interstitial's hops, then single points of the smaller cell in PET-OMat (65 atoms, at least 27 paths, minima and saddles relaxed again with 257 atoms): 3.7 h on 16 vCPUs (AMD EPYC).", "The learned potential PET-MAD, finite-difference Hessian to precondition DFT's steps, 5 runs (65 atoms): 75 s to 1.8 min each on 4 vCPUs (AMD EPYC), summing to 7.8 min.", "r²SCAN single point, 8 runs (65 atoms, 1 k-point, charged cell): 14 to 21 s each on 4 vCPUs (AMD EPYC), summing to 2.3 min.", "Together these used 60 vCPU-hours."]}}